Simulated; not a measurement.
{"formula": "KNiPO4·H2O", "space_group": "Pmn2_1", "property": "magnetic ordering temperature, exchange couplings and magnons", "method": {"name": "r²SCAN+U (U = 2.4 eV on Ni) fit to collinear orders' energies, with a classical Monte Carlo", "program": "The DFT code and UppASD 6.0.2", "known_error": "On oxides and fluorides with a U it was mostly too low, and came within a quarter of the measured ordering temperature for 7 of 9 in our first test but only 1 of 11 in a second, where it gave 0.1 to 2 times the measured one, and it was far too high for a ferromagnetic iodide."}, "notes": ["These values belong to the calculated collinear order, which may well not be the real one, and another order would have others.", "The couplings are from the energies of collinear orders, with the relaxed crystal held. 16 runs were made, in cells of up to 40 atoms. The k-meshes have 24 to 48 points.", "The model leaves out anisotropy, which can hold a collinear order against a small gain.", "The Curie–Weiss temperature is much rougher than an ordering temperature, and can have the wrong sign where couplings compete.", "A coupling's neighbours are the number of such pairs that an atom of its first site has, on average.", "With the same couplings, quantum spins S would have mean-field and Curie–Weiss temperatures (S + 1)/S times as large as these classical ones.", "With a U the couplings and magnons may still be too strong. Classical spins order too low, which can hide that in the temperature.", "The remaining notes are on the crystal's structure and ground state.", "In our tests on oxides of divalent Mn or Ni, the gap in r²SCAN with a U was mostly too narrow, by up to 1.8 eV.", "r²SCAN+U can choose the wrong magnetic order, or give one to a crystal that really has none."], "caution": "Some of these results are doubtful; see the notes after them.", "values": {"neel_temperature_K": null, "mean_field_temperature_K": null, "curie_weiss_temperature_K": -14, "model_keeps_the_order": false, "magnon_bandwidth_meV": null, "mean_spins_with_what_they_induce_μB": {"Ni": 2.0}, "chief_couplings": [{"pair": "Ni–Ni", "distance_Å": 3.65, "neighbours": 4, "spins": "half opposed", "J_meV": -0.46}, {"pair": "Ni–Ni", "distance_Å": 4.72, "neighbours": 2, "spins": "parallel", "J_meV": 0.07}, {"pair": "Ni–Ni", "distance_Å": 5.54, "neighbours": 2, "spins": "opposed", "J_meV": -0.99}, {"pair": "Ni–Ni", "distance_Å": 7.28, "neighbours": 4, "spins": "opposed", "J_meV": 0.01}]}, "structure": {"cell": {"a": 5.544, "b": 8.208, "c": 4.723}, "sites": [["K", "2a", 0, 0.0459, 0], ["Ni", "2a", 0, 0.4837, 0.1341], ["H", "4b", 0.1403, 0.308, 0.5515], ["P", "2a", 0, 0.7104, 0.5596], ["O", "2a", 0, 0.2911, 0.4296], ["O", "2a", 0, 0.6814, 0.8792], ["O", "2a", 0, 0.8916, 0.4966], ["O", "4b", 0.2221, 0.6243, 0.4155]], "relaxed_in": "r²SCAN+U (U = 2.4 eV on Ni)", "starting_structure": "a calculated one from the Materials Project"}, "ground_state": {"method": "r²SCAN+U", "program": "dft", "energy_above_hull_meV_per_atom": 0, "magnetic_order": "antiferromagnetic"}, "notes_on_the_results": {"notes": ["They are fitted to E = −Σ J e·e over pairs of unit vectors, so a positive J favours parallel spins. There are 5 couplings, out to 8.2 Å, which take in those of longer bonds. Of the couplings, 1 is too small to tell from none, and taken as none. The fit misses the energies by 0.00 meV per spin, where those energies span 2.9 meV per spin.", "All of one atom's couplings add up to: Ni +2.10 meV. In such a sum each counts as positive where it favours this order. In the model, parallel spins lie 2.9 meV per spin above this order, with the structure held.", "Cooled in UppASD, the model ends in a spiral or canted state, 0.11 meV per spin below this order. That gain is 9.1% of the cooled state's energy. In that state the Ni–Ni pairs at 3.65 Å that are parallel in this order have a mean cosine of −0.23, and the Ni–Ni pairs at 3.65 Å that are opposed in this order have a mean cosine of −0.22.", "In a classical Monte Carlo (UppASD) the cooled state orders at 2.5 K, against 8.9 K in mean field. Since that state isn't the collinear order that was calculated, neither of its temperatures is given as a value. In one direction its order has next to no stiffness, since its layers or chains are hardly coupled or since couplings cancel, and a lone layer or chain of such spins never quite orders. So the Monte Carlo's figure is only an estimate: the temperature at which the order spreads across the finite sample that was simulated, or across one of its layers. Whether and where the real crystal orders would depend on its anisotropy and on quantum fluctuations, which are left out."]}, "run_times": {"this_property": ["r²SCAN+U single point, 14 runs (40 atoms, spin-polarised): from 14 s (24 k-points) to 27 s (36 k-points) on 16 vCPUs (AMD EPYC), summing to 4.3 min.", "r²SCAN+U single point, 2 runs (20 atoms, 48 k-points, spin-polarised): 27 to 32 s each on 4 vCPUs (AMD EPYC).", "UppASD, classical Heisenberg Monte Carlo temperature scan with the model's ground state (4 spins and 24 couplings per cell, supercells of some thousands of spins): 58 s on 16 vCPUs (AMD EPYC).", "Together these used 89 vCPU-minutes."]}}